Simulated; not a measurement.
{"formula": "C9H7NO4Zn", "space_group": "C2/c", "property": "effective masses", "method": {"name": "r²SCAN+rVV10 without spin–orbit coupling or phonons, as the bare bands' conductivity masses, averaged over each edge's carriers at 300 K", "program": "The DFT code and BoltzTraP2 26.3.1"}, "notes": ["A carrier's mass is the harmonic mean over directions.", "The distance to the next band is the least at one k-point, among the states within 0.1 eV of the edge.", "Coordinates of k are in the reciprocal axes of the conventional cell.", "The remaining notes are on the crystal's structure and ground state.", "The gap in r²SCAN+rVV10 is typically 20 to 30% too narrow, by our tests."], "caution": "Some of these results are doubtful; see the notes after them.", "values": {"electron_mass_mₑ": 6.8, "electron_masses_by_direction_mₑ": {"at 5° from [10−1]": 4.1, "at 16° from [101]": 9.4, "along b": 10}, "electron_density_of_states_mass_mₑ": 9.2, "effective_density_of_conduction_states_at_300_K_per_cm3": 7e+20, "conduction_bottom_at": "zone-boundary point k = (0, 1, 0)", "distance_to_the_next_conduction_band_eV": 0.0, "hole_mass_mₑ": 5.5, "hole_masses_by_direction_mₑ": {"at 9° from the normal to the bc plane": 2.8, "at 9° from c": 9.0, "along b": 14}, "hole_density_of_states_mass_mₑ": 7.3, "effective_density_of_valence_states_at_300_K_per_cm3": 5e+20, "valence_top_at": "near k = (0.41, 0, −0.38)", "distance_to_the_next_valence_band_eV": 0.04}, "structure": {"cell": {"a": 8.498, "b": 13.953, "c": 7.169, "beta": 112.53}, "sites": [["N", "4e", 0, 0.2316, 0.25], ["H", "4e", 0, 0.5061, 0.25], ["H", "8f", 0.1311, 0.2361, 0.8008], ["H", "8f", 0.1512, 0.3185, 0.6243], ["H", "8f", 0.2265, 0.165, 0.118], ["Zn", "4e", 0, 0.0846, 0.25], ["C", "4e", 0, 0.4284, 0.25], ["C", "8f", 0.1385, 0.2787, 0.2503], ["C", "8f", 0.1448, 0.3789, 0.2606], ["C", "8f", 0.1943, 0.0663, 0.7025], ["C", "8f", 0.2208, 0.2805, 0.7653], ["O", "8f", 0.0584, 0.097, 0.5719], ["O", "8f", 0.2093, 0.01, 0.304]], "relaxed_in": "r²SCAN+rVV10", "starting_structure": "a measured one from the Crystallography Open Database"}, "ground_state": {"method": "r²SCAN+rVV10", "program": "dft", "energy_above_hull_meV_per_atom": 161, "magnetic_order": "none"}, "notes_on_the_results": {"on_the_method": {"known_error": "We have no test on bands as narrow as its electrons' and holes', whose masses depend strongly on the functional, and whose real carriers often hop as small polarons."}}, "run_times": {"this_property": ["r²SCAN+rVV10 single point with band energies, 6 runs (44 atoms, 24 k-points): from 6 s (bands at 1 k-point) to 47 s (bands at 320 k-points) on 16 vCPUs (AMD EPYC), summing to 2.8 min.", "BoltzTraP2, band interpolation and Boltzmann transport (44 atoms, 10 bands, 531 irreducible k-points): 7 s on 4 vCPUs (AMD EPYC).", "Together these used 46 vCPU-minutes."]}}